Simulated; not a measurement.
{"material": "amorphous Hf₀.₆B₀.₄O₁.₈ on 4H-SiC", "family": "amorphous insulators on GaN and silicon carbide", "design": {"channel": "4H-SiC", "host": "Hf", "guest": "B", "share": 0.4, "nitrogen": 0}, "what": "one cell of amorphous Hf₀.₆B₀.₄O₁.₈", "formula": "Hf24B16O72", "method": "Quenched from the melt with the learned potential PET-MAD, which also gave the vibrations, and relaxed with its cell in r²SCAN (our DFT code). The gap with vibrations is from one snapshot, so its difference from the gap at rest is noisy. A gap is at Γ. It passes over one filled level for every 20 anions, and up to as many empty ones that are spread over fewer than ten atoms. The optical permittivity is from r²SCAN in VASP.", "check_against_measurements": {"summary": "Barriers for holes were compared with 18 photoemission values from three groups, mostly of simple oxides on GaN. A change of insulator within one group's values was 0.63 eV off, against 1.03 eV for predicting no change, but among the metal oxides alone it was hardly better than predicting no change. Barriers for electrons failed the same check (1.6 eV off, no better than no change), and oxynitrides, the interface's own dipole and the other properties are unchecked.", "properties": {"barrier for holes": {"bar": "missed, with an error in a change of 0.63 eV, where 0.5 was allowed and predicting no change gives 1.03", "least_change_taken_as_resolved": "0.65 eV"}}, "failed": {"barrier for electrons": "an error in a change of 1.63 eV, against a bar of 0.50 and 1.60 for predicting no change"}}, "known_limit": "Against 12 measured cases on GaN and SiC, ten of this method's conduction edges were within about 0.8 eV, as often high as low. MgO's was about 3 eV too low, and that of an oxide of Al and Ti 1.5 eV too high. So a change in the barrier for electrons between insulators was no better than predicting none.", "caveats": ["By our own rule, a cell is partly crystallised if its cations' strongest Bragg peak is over half a perfect crystal's. Glassy ones have 0.15 to 0.4 of it, and some lie between.", "The hybrid's gaps of these glasses can miss those of real films by about 2 eV either way. Silica's is 9.9 eV against a measured 8.9 (Afanas'ev and Stesmans, 2000), and MgO's barriers on GaN are 2.3 eV for holes and 0.1 for electrons, against a measured 1.2 and 2.8 (Supardan and colleagues, 2019)."], "quench_ps": 14.4, "partly_crystallised": false, "density_g_cm3": 6.722, "optical_permittivity_zz": 3.479, "gap_ev": {"r2scan": 4.807, "hse06": 5.937, "dielectric_dependent_pbe0": 7.072, "dielectric_dependent_pbe0_with_vibrations": 6.813}, "cations": {"B": {"anions_around": 3.25, "median_bond_angstrom": 1.394}, "Hf": {"anions_around": 6.417, "median_bond_angstrom": 2.129}}, "largest_force_left_ev_angstrom": 0.026, "structure_from_learned_potential": {"lattice_angstrom": [[11.181, 0.0, 0.0], [0.0, 11.181, 0.0], [0.0, 0.0, 11.181]], "sites_fractional": [["B", 0.2886, 0.0692, 0.5544], ["O", 0.4254, 0.124, 0.8372], ["Hf", 0.8208, 0.7541, 0.1221], ["O", 0.1523, 0.5649, 0.039], ["Hf", 0.7069, 0.7091, 0.656], ["B", 0.5409, 0.4148, 0.9906], ["B", 0.2745, 0.0985, 0.1577], ["O", 0.8127, 0.3934, 0.9307], ["O", 0.7501, 0.9604, 0.1778], ["O", 0.1751, 0.3594, 0.9693], ["O", 0.087, 0.9509, 0.6598], ["Hf", 0.6287, 0.0544, 0.2796], ["Hf", 0.9946, 0.1084, 0.6757], ["O", 0.878, 0.8093, 0.7063], ["O", 0.9274, 0.0502, 0.8249], ["O", 0.8965, 0.031, 0.54], ["O", 0.3344, 0.7179, 0.7964], ["Hf", 0.9543, 0.8526, 0.8713], ["O", 0.2959, 0.523, 0.8943], ["B", 0.7348, 0.6759, 0.4328], ["O", 0.7127, 0.1238, 0.5911], ["O", 0.5314, 0.6363, 0.6992], ["B", 0.248, 0.7511, 0.2477], ["Hf", 0.1057, 0.4001, 0.5815], ["O", 0.6616, 0.3237, 0.6549], ["O", 0.4838, 0.1732, 0.3382], ["O", 0.2272, 0.5186, 0.6323], ["O", 0.5727, 0.8592, 0.6494], ["O", 0.3415, 0.9984, 0.207], ["O", 0.6753, 0.7385, 0.8373], ["Hf", 0.1257, 0.2544, 0.1099], ["Hf", 0.3822, 0.545, 0.7249], ["O", 0.4875, 0.5839, 0.2968], ["O", 0.449, 0.7256, 0.9804], ["O", 0.6158, 0.7127, 0.4708], ["Hf", 0.8293, 0.2902, 0.3057], ["B", 0.807, 0.5575, 0.2612], ["O", 0.324, 0.7279, 0.1482], ["Hf", 0.9615, 0.8474, 0.548], ["O", 0.3631, 0.5098, 0.4498], ["O", 0.532, 0.078, 0.1144], ["O", 0.552, 0.2903, 0.9908], ["Hf", 0.5074, 0.7984, 0.8124], ["B", 0.7263, 0.2049, 0.6885], ["O", 0.8163, 0.7678, 0.4864], ["O", 0.3074, 0.7921, 0.3593], ["B", 0.7905, 0.0894, 0.5063], ["Hf", 0.8145, 0.4305, 0.6066], ["Hf", 0.5163, 0.6444, 0.135], ["Hf", 0.4406, 0.9019, 0.0833], ["O", 0.2004, 0.3923, 0.2023], ["B", 0.0487, 0.8538, 0.2733], ["O", 0.3561, 0.937, 0.7594], ["O", 0.7609, 0.4502, 0.2843], ["Hf", 0.2242, 0.8229, 0.6864], ["Hf", 0.5721, 0.1161, 0.9304], ["B", 0.2053, 0.4735, 0.9686], ["O", 0.8909, 0.6955, 0.9634], ["Hf", 0.2521, 0.7029, 0.9622], ["O", 0.3423, 0.7231, 0.5781], ["O", 0.5801, 0.4924, 0.9097], ["O", 0.9815, 0.3295, 0.2233], ["O", 0.0573, 0.9075, 0.3859], ["O", 0.8528, 0.2459, 0.7079], ["O", 0.0995, 0.4893, 0.4219], ["O", 0.0662, 0.9359, 0.985], ["O", 0.2157, 0.0813, 0.0373], ["O", 0.2232, 0.1221, 0.4688], ["O", 0.6731, 0.2327, 0.2222], ["O", 0.3247, 0.1216, 0.6568], ["O", 0.3336, 0.2112, 0.1416], ["O", 0.1591, 0.8503, 0.2157], ["O", 0.1016, 0.243, 0.6599], ["O", 0.4823, 0.3758, 0.3385], ["Hf", 0.8523, 0.2201, 0.9067], ["O", 0.9754, 0.4718, 0.6591], ["O", 0.7531, 0.1022, 0.0128], ["Hf", 0.2296, 0.9795, 0.3539], ["Hf", 0.752, 0.5608, 0.9124], ["O", 0.949, 0.8158, 0.2255], ["O", 0.5531, 0.8139, 0.1815], ["O", 0.5508, 0.9524, 0.3969], ["O", 0.7581, 0.5694, 0.5085], ["O", 0.4605, 0.3898, 0.6941], ["O", 0.8243, 0.8998, 0.0001], ["O", 0.4894, 0.4512, 0.0983], ["O", 0.9056, 0.5794, 0.1899], ["O", 0.17, 0.1141, 0.2377], ["O", 0.1764, 0.6492, 0.286], ["O", 0.2731, 0.8877, 0.9899], ["B", 0.1789, 0.9681, 0.0039], ["Hf", 0.4947, 0.2734, 0.1721], ["O", 0.1203, 0.7665, 0.8331], ["O", 0.7548, 0.6627, 0.3055], ["O", 0.6883, 0.6327, 0.078], ["O", 0.3155, 0.9484, 0.5273], ["B", 0.3696, 0.0598, 0.7527], ["O", 0.6852, 0.1647, 0.8021], ["B", 0.4874, 0.2707, 0.4095], ["B", 0.7787, 0.9936, 0.0638], ["Hf", 0.4838, 0.8266, 0.4956], ["B", 0.4437, 0.4957, 0.3636], ["O", 0.1068, 0.7384, 0.5587], ["O", 0.8771, 0.3265, 0.4718], ["O", 0.7728, 0.1112, 0.3866], ["O", 0.5421, 0.936, 0.9328], ["B", 0.5385, 0.3303, 0.6277], ["O", 0.5037, 0.269, 0.527], ["O", 0.9843, 0.2098, 0.0134], ["Hf", 0.2297, 0.6319, 0.4636], ["Hf", 0.078, 0.5001, 0.2387], ["O", 0.7693, 0.5571, 0.7357]]}, "structure_after_r2scan": {"lattice_angstrom": [[10.794, -0.102, -0.082], [-0.102, 11.168, 0.118], [-0.082, 0.118, 11.496]], "sites_fractional": [["B", 0.2975, 0.0706, 0.551], ["O", 0.4114, 0.126, 0.8411], ["Hf", 0.8002, 0.7545, 0.1278], ["O", 0.1583, 0.5652, 0.0388], ["Hf", 0.7075, 0.7093, 0.6571], ["B", 0.5345, 0.4124, 0.9868], ["B", 0.2738, 0.0891, 0.1574], ["O", 0.8205, 0.3941, 0.9262], ["O", 0.7718, 0.9928, 0.1871], ["O", 0.179, 0.358, 0.9781], ["O", 0.0905, 0.9566, 0.6508], ["Hf", 0.6334, 0.0602, 0.2801], ["Hf", 0.9935, 0.1068, 0.679], ["O", 0.8775, 0.8135, 0.7026], ["O", 0.9291, 0.048, 0.828], ["O", 0.8905, 0.0352, 0.5434], ["O", 0.331, 0.7194, 0.7911], ["Hf", 0.9369, 0.8511, 0.8759], ["O", 0.2808, 0.5256, 0.8804], ["B", 0.7306, 0.6745, 0.438], ["O", 0.7023, 0.1209, 0.6012], ["O", 0.533, 0.6357, 0.7073], ["B", 0.2607, 0.7552, 0.2537], ["Hf", 0.0884, 0.3887, 0.5642], ["O", 0.6545, 0.3227, 0.6524], ["O", 0.4849, 0.1739, 0.3379], ["O", 0.2215, 0.5106, 0.613], ["O", 0.5726, 0.8567, 0.648], ["O", 0.3459, 0.992, 0.2068], ["O", 0.6836, 0.7451, 0.8367], ["Hf", 0.129, 0.2534, 0.1178], ["Hf", 0.3727, 0.5476, 0.7161], ["O", 0.4997, 0.5795, 0.2843], ["O", 0.4429, 0.721, 0.9766], ["O", 0.6071, 0.7051, 0.4737], ["Hf", 0.8356, 0.294, 0.3192], ["B", 0.8091, 0.5583, 0.2759], ["O", 0.348, 0.7434, 0.1631], ["Hf", 0.9595, 0.8539, 0.5452], ["O", 0.3746, 0.5231, 0.4434], ["O", 0.5374, 0.0743, 0.116], ["O", 0.5486, 0.2892, 0.9937], ["Hf", 0.5095, 0.8015, 0.8128], ["B", 0.7188, 0.205, 0.6925], ["O", 0.8114, 0.7711, 0.4866], ["O", 0.3137, 0.7962, 0.3674], ["B", 0.7808, 0.0941, 0.5165], ["Hf", 0.8131, 0.4337, 0.6159], ["Hf", 0.5162, 0.6344, 0.1243], ["Hf", 0.45, 0.8959, 0.0873], ["O", 0.208, 0.3916, 0.2054], ["B", 0.0451, 0.8523, 0.2721], ["O", 0.3551, 0.9382, 0.7578], ["O", 0.7638, 0.4506, 0.31], ["Hf", 0.2223, 0.8239, 0.6795], ["Hf", 0.5653, 0.1181, 0.9323], ["B", 0.2045, 0.4732, 0.9666], ["O", 0.8849, 0.6976, 0.9714], ["Hf", 0.2421, 0.7063, 0.9468], ["O", 0.3421, 0.7158, 0.5825], ["O", 0.5767, 0.4895, 0.9071], ["O", 0.9825, 0.3262, 0.2259], ["O", 0.0533, 0.9089, 0.381], ["O", 0.8508, 0.2455, 0.7089], ["O", 0.0947, 0.4936, 0.4119], ["O", 0.0612, 0.9183, 0.9883], ["O", 0.2084, 0.0712, 0.0449], ["O", 0.2384, 0.125, 0.4617], ["O", 0.6787, 0.2413, 0.2232], ["O", 0.3354, 0.1221, 0.6509], ["O", 0.3334, 0.2044, 0.1387], ["O", 0.1616, 0.8468, 0.2211], ["O", 0.1073, 0.238, 0.6539], ["O", 0.4718, 0.376, 0.3314], ["Hf", 0.8567, 0.2201, 0.9053], ["O", 0.9818, 0.4674, 0.6648], ["O", 0.7525, 0.1068, 0.0078], ["Hf", 0.2343, 0.9794, 0.3543], ["Hf", 0.7563, 0.5583, 0.9131], ["O", 0.942, 0.8142, 0.2231], ["O", 0.5999, 0.8039, 0.1483], ["O", 0.5527, 0.9407, 0.382], ["O", 0.7592, 0.5696, 0.5149], ["O", 0.4495, 0.3918, 0.6843], ["O", 0.8126, 0.9031, 0.0116], ["O", 0.4788, 0.4489, 0.0895], ["O", 0.9054, 0.5773, 0.2012], ["O", 0.1703, 0.1079, 0.2395], ["O", 0.1937, 0.6463, 0.2829], ["O", 0.2764, 0.8843, 0.9922], ["B", 0.1762, 0.9587, 0.0086], ["Hf", 0.4961, 0.2763, 0.172], ["O", 0.1121, 0.771, 0.8255], ["O", 0.7535, 0.662, 0.3139], ["O", 0.6924, 0.6065, 0.0797], ["O", 0.3175, 0.9471, 0.53], ["B", 0.3679, 0.0615, 0.7515], ["O", 0.6765, 0.1672, 0.8038], ["B", 0.4807, 0.2729, 0.4042], ["B", 0.7835, 0.0047, 0.0702], ["Hf", 0.4811, 0.8255, 0.495], ["B", 0.4475, 0.4989, 0.3557], ["O", 0.1036, 0.7417, 0.5536], ["O", 0.9026, 0.3337, 0.4842], ["O", 0.7624, 0.1264, 0.4016], ["O", 0.5374, 0.937, 0.9324], ["B", 0.5275, 0.3323, 0.6206], ["O", 0.4944, 0.2772, 0.5189], ["O", 0.9859, 0.2074, 0.0172], ["Hf", 0.2263, 0.6283, 0.4632], ["Hf", 0.0851, 0.5043, 0.2339], ["O", 0.7738, 0.558, 0.7389]]}, "run_times": ["r²SCAN and HSE06 on the channel's crystal in our DFT code (8 atoms): 8 s on 16 vCPUs (Intel Xeon).", "melt, quench and vibrations of the glass with PET-MAD, 6 runs (112 atoms): 1,293 to 2,456 s each on 4 vCPUs (AMD EPYC, Intel Xeon).", "r²SCAN relaxation of the glass in our DFT code, 6 runs (112 atoms): 254 to 1,064 s each on 16 vCPUs (AMD EPYC, Intel Xeon).", "levels of the glass in our DFT code, once with HSE06 and twice with dielectric-dependent PBE0, 6 runs (112 atoms): 406 to 943 s each on 16 vCPUs (AMD EPYC, Intel Xeon).", "melt and quench of the insulator on the channel with PET-MAD, 10 runs (278 atoms): 622 to 1,452 s each on 16 vCPUs (AMD EPYC, Intel Xeon).", "r²SCAN relaxation of the stack in our DFT code, 10 runs (374 atoms): 178 to 720 s each on 16 vCPUs (AMD EPYC, Intel Xeon)."]}